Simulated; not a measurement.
{"formula": "Sr3Sn2As4", "space_group": "C2/c", "property": "relaxed structure and formation energy", "method": {"name": "r²SCAN+rVV10", "program": "dft"}, "notes": ["A learned potential took the relaxation's first steps, and DFT finished it. No distortion of lower symmetry was looked for, except any that an order of spins or orbitals brings, so the crystal may be unstable against one.", "The values with spin–orbit coupling rest on a further run, with no atom moved. All the others leave it out.", "The hull is built from a list of measured and predicted phases of these elements, in the same method. Most of those were relaxed by a learned potential and then loosely by DFT, which in a few left the potential's cell as it was.", "A label such as Sr1 counts that element's sites, in the structure's order."], "caution": "Some of these results are doubtful; see the notes after them.", "values": {"formation_energy_eV_per_atom": -0.875, "energy_above_hull_meV_per_atom": 112, "cohesive_energy_eV_per_atom": 3.65, "band_gap_eV": 0.24, "gap_is_direct": false, "least_direct_gap_eV": 0.37, "density_g_per_cm3": 4.86, "volume_Å3_per_atom": 30.34, "magnetic_order": "none", "formation_energy_with_spin_orbit_eV_per_atom": -0.875, "band_gap_with_spin_orbit_eV": 0.23, "least_direct_gap_with_spin_orbit_eV": 0.35, "dimensions_of_bonding": 3, "is_polar": false, "nearest_neighbours_Å": {"Sn–As": 2.56, "Sr–As": 3.09}, "neighbours": {"Sr1": "6 As (2 at 3.13, 2 at 3.21 and 2 at 3.72 Å) and 4 Sn (2 at 3.70 and 2 at 3.75 Å)", "Sr2": "6 As at 3.09 to 3.38 Å", "Sn": "3 As (1 at 2.56, 1 at 2.63 and 1 at 2.69 Å) and 1 Sn at 2.85 Å [SnAs₃, with angles of 106, 114 and 126°]", "As1": "1 Sn at 2.56 Å and 5 Sr at 3.09 to 3.34 Å", "As2": "2 Sn at 2.63 and 2.69 Å (125° apart) and 4 Sr at 3.18 to 3.72 Å"}, "shortest_distances_of_other_pairs_Å": {"Sr–Sn": 3.64}, "lowest_mixture_of_other_formulas": [{"formula": "Sr5Sn2As6", "space_group": "Pbam", "share_of_atoms": 0.722, "formation_energy_eV_per_atom": -1.099, "structure_is_from": "the Materials Project"}, {"formula": "SrSn2As2", "space_group": "R-3m", "share_of_atoms": 0.278, "formation_energy_eV_per_atom": -0.655, "structure_is_from": "the Materials Project"}], "energy_above_that_mixture_meV_per_atom": 101}, "structure": {"cell": {"a": 15.639, "b": 8.473, "c": 8.254, "beta": 92.89}, "sites": [["Sr", "4e", 0, 0.0079, 0.25], ["Sr", "8f", 0.123, 0.4208, 0.8543], ["Sn", "8f", 0.184, 0.1362, 0.5168], ["As", "8f", 0.0386, 0.2745, 0.5055], ["As", "8f", 0.2284, 0.1014, 0.8341]], "relaxed_in": "r²SCAN+rVV10", "before_relaxation": {"source": "a calculated one from the Alexandria database", "space_group": "C2/c", "cell": {"a": 15.888, "b": 8.495, "c": 8.365, "beta": 92.67}, "sites": [["Sr", "4e", 0, 0.0088, 0.25], ["Sr", "8f", 0.1221, 0.4245, 0.8477], ["Sn", "8f", 0.1846, 0.1339, 0.5197], ["As", "8f", 0.0388, 0.2743, 0.5063], ["As", "8f", 0.2297, 0.1076, 0.8382]]}}, "notes_on_the_results": {"notes": ["With a gap as narrow as this crystal's, r²SCAN+rVV10 can put the wrong valley lowest, as it does in Ge.", "Through its 6 As, Sr1 shares faces with 2 Sr, edges with 2 Sr and 4 Sn, and corners with 12 Sr (Sr–As–Sr 113 to 161°). Through its 6 As, Sr2 shares a face with 1 Sr, edges with 5 Sr and 2 Sn, and corners with 8 Sr (Sr–As–Sr 113 to 161°) and 5 Sn. Through its 3 As, Sn shares edges with 4 Sr, and corners with 5 Sr and 2 Sn (Sn–As–Sn 125°).", "The formation energy is relative to fcc Sr (ferromagnetic in r²SCAN+rVV10, unlike the real metal; the moments lower that metal by about 8 meV per Sr atom), grey Sn and grey As.", "The crystal lies 112 meV per atom above another structure of this formula, one from the Materials Project in space group P2_1/c. That structure has a formation energy of −0.987 eV per atom and 29.5 Å³ per atom, and is listed with 36 atoms in its primitive cell. On its own mesh of k-points, that structure's gap is 0.9 eV in r²SCAN+rVV10 (a full calculation, which looks between those k-points, may find it up to 1 eV narrower, or closed). The Materials Project or the COD lists a sample in that space group.", "No moments survive from a start with parallel spins.", "The band gap is indirect, from the zone-boundary point k = (1, 0, 0) to a point near k = (0.57, 0, −0.19). At their nearest, the two edges' k-points lie 0.23 Å⁻¹ apart. The least direct gap lies at a point near k = (0.63, 0, −0.17). Here k is in the reciprocal axes of the conventional cell.", "In r²SCAN+rVV10, a gap as narrow as this crystal's is often half the real one, or less."], "on_the_method": {"known_error": "On compounds with a large volume per atom in our tests, it missed measured formation enthalpies by 0.06 eV per atom and volumes by 1.7% on average. Its competing phases and elements may have used any of our builds. Put on one zero, their energies agreed within 0.13 meV per atom in nine of ten, but about one magnetic run in fifty ended in another state."}}, "run_times": {"relaxation_and_ground_state": ["The learned potential PET-MAD, first guess at the structure, which DFT may not use (18 atoms): 11 s on 4 vCPUs (Intel Xeon).", "r²SCAN+rVV10 single point, 2 runs (18 atoms): 11 s (18 k-points, spin-polarised) and 22 s (80 k-points) on 16 vCPUs (Intel Xeon).", "r²SCAN+rVV10 single point (18 atoms, 24 k-points): 16 s on 4 vCPUs (Intel Xeon).", "r²SCAN+rVV10 relaxation (18 atoms, 36 k-points, 6 steps): 29 s on 16 vCPUs (Intel Xeon).", "r²SCAN+rVV10 single point with band energies, 4 runs (18 atoms, 48 k-points): from 5 s (bands at 11 k-points) to 57 s (bands at 107 k-points) on 16 vCPUs, summing to 1.7 min.", "r²SCAN+rVV10+SOC single point with band energies (18 atoms, 24 k-points, bands at 15 k-points): 15 s on 16 vCPUs (AMD EPYC).", "Together these used 50 vCPU-minutes."]}}